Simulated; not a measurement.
{"formula": "B4C", "space_group": "Cm", "property": "self-trapping of a carrier as a small polaron", "of": {"carrier": "electron"}, "method": {"name": "r²SCAN supercell at one k-point, searched from several distortions in PBEsol, with the carrier's self-interaction avoided by taking its energy from an orbital of the distorted, neutral cell and its forces from a run with a twentieth of it", "program": "VASP 6.6.1, with our DFT code for the permittivities", "known_error": "In 34 cases in oxides and halides, of which only three were free holes, it agreed with measurement on whether a carrier traps itself."}, "notes": ["A starting distortion around a single atom was calculated for B, and for no other element.", "Only a few of the crystal's bonds and sites were distorted, so a trap elsewhere isn't ruled out.", "The remaining notes are on the crystal's structure and ground state.", "The gap in r²SCAN is typically 20 to 30% too narrow, by our tests."], "structure": {"cell": {"a": 8.753, "b": 5.594, "c": 5.045, "beta": 118.8}, "sites": [["B", "2a", 0, 0, 0], ["B", "2a", 0.1853, 0, 0.6569], ["B", "2a", 0.3835, 0, 0.6313], ["B", "2a", 0.694, 0, 0.8085], ["B", "4b", 0.0249, 0.1625, 0.324], ["B", "4b", 0.1327, 0.2567, 0.1186], ["B", "4b", 0.251, 0.2543, 0.5142], ["B", "4b", 0.3567, 0.161, 0.3041], ["C", "2a", 0.1965, 0, 0.9945], ["C", "2a", 0.5729, 0, 0.9234], ["C", "2a", 0.8176, 0, 0.701]], "relaxed_in": "r²SCAN", "starting_structure": "a calculated one from the Alexandria database"}, "values": {"trapping_energy_eV": 0.0}, "ground_state": {"method": "r²SCAN", "program": "our DFT code", "energy_above_hull_meV_per_atom": 0, "magnetic_order": "none"}, "notes_on_the_results": {"notes": ["The supercell has 120 atoms, and its images lie 10.1 Å apart. In that cell, at one mean-value k-point, away from Γ, VASP relaxed two starting distortions with PBEsol, in which none bound the electron, and then the likeliest of them with r²SCAN. In r²SCAN, at that k-point, the undistorted cell's lowest empty orbital is 88% on B and 12% on C, counting only what lies within spheres about the atoms, which would miss much of it if it is s-like.", "No self-trapped electron was found. From the likeliest starting structure it spread too far to count as localised in both functionals, even when the forces that it exerts on the atoms were artificially increased. So the trapping energy is given as 0. A large polaron, wider than the cell, isn't ruled out."]}, "run_times": {"this_property": ["Our DFT code, r²SCAN single point (15 atoms, 80 k-points): 5 s on 4 vCPUs (AMD EPYC).", "Our DFT code, r²SCAN DFPT Γ-point phonons, permittivity and Born charges with their ground state (15 atoms, 80 k-points, 80-point k-mesh for the density and further k-points of its own for the field's response): 17 s on 16 vCPUs (AMD EPYC)."]}}